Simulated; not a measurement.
{"formula": "Y2AuIn", "space_group": "Amm2", "property": "optical response and colour of a metal", "method": {"name": "r²SCAN", "program": "dft", "known_error": "In our tests on 21 metals, its reflectance near 633 nm missed the measured one by 4 percentage points in the median, but by 19 to 28 in copper, TiN and AuAl₂, and in an earlier test by 38 in VN."}, "notes": ["The spectrum is that of independent particles, without local fields or spin–orbit coupling. The free electrons' damping isn't calculated, but taken as 0.1 eV. The transitions between bands are smeared by 0.1 eV, and their lifetimes, which would smooth peaks and dips, are left out.", "A reflectance is a flat surface's at normal incidence, and the colour is that of its mirror reflection in daylight. They and ε are means over polarisations. The film is free-standing and has that mean ε, and the sunlight is AM1.5G. The sphere is far smaller than the wavelength, and a value for a range is a mean over photon energy.", "r²SCAN puts the filled d bands of Au too high, so any transitions from them begin too low, in a true metal by some tenths of an eV.", "The lowest plasmon is taken as the first energy at which ε₁ rises through zero with an ε₂ under 2, or under 5 if that zero is sharp. The strongest peak of energy loss can lie far higher. Over 8 eV ε₁ often grazes zero, so the plasmon can be many eV wide, and another zero could have counted. Its energy hasn't been tested against measurement."], "caution": "The crystal's structure or ground state is in some doubt; see the notes after the results.", "values": {"unscreened_plasma_energy_of_free_electrons_eV": 3.46, "least_unscreened_plasma_energy_over_polarisations_eV": 2.03, "polarisation_of_plasmon_and_onset": "along b", "lowest_plasmon_eV": 12.25, "interband_onset_eV": null, "reflectance_percent": {"450 nm": 38, "550 nm": 54, "633 nm": 58, "650 nm": 58}, "permittivity_at_633_nm": {"ε1": -6.0, "ε2": 15}, "interband_ε2": {"0.5 eV": 23, "0.75 eV": 41, "1 eV": 28, "1.25 eV": 33, "1.5 eV": 21, "2 eV": 14, "3 eV": 6.4, "5 eV": 8.0}, "plasmonic_quality_−ε1/ε2_at_633_nm": 0.41, "colour_CIELAB": {"L*": 78, "a*": -2, "b*": 16, "C*": 16}, "sunlight_absorbed_by_an_opaque_piece_percent": 44, "daylight_through_a_10_nm_film_percent": 38, "width_of_hyperbolic_range_eV": 0.26, "absorption_of_a_small_sphere_in_water_um2_per_um3": {"400 to 700 nm": 27, "700 to 1350 nm": 6.0}, "mean_interband_ε2_from_800_to_2500_nm": 31}, "structure": {"cell": {"a": 4.616, "b": 3.901, "c": 11.44}, "sites": [["Y", "2a", 0, 0, 0], ["Y", "2b", 0.5, 0, 0.2897], ["Au", "2a", 0, 0, 0.7325], ["In", "2b", 0.5, 0, 0.568]], "relaxed_in": "r²SCAN", "starting_structure": "a calculated one from the Alexandria database"}, "ground_state": {"method": "r²SCAN", "program": "dft", "energy_above_hull_meV_per_atom": 45, "magnetic_order": "none"}, "notes_on_the_results": {"notes": ["The free electrons' plasma energy is 3.46 eV (2.5 along a, 5.0 along b and 2.0 along c). The plasmon is given for light polarised along b, where the crystal conducts best. That polarisation's ε₁ first rises through zero at 3.52 eV, but with an ε₂ of 5.1 that is too damped to count as a plasmon. The lowest zero that is sharp, or has little loss, is the plasmon at 12.25 eV.", "Up to 8 eV, the mean ε₂ of the transitions between bands has local peaks of 42 at 0.7 eV and 8.8 at 4.8 eV. For light polarised along b, the ε₂ of the transitions between bands is already over 1 at 0.3 eV, the lowest energy that is looked at, so no onset is given. A clear window, in which it stays under 1 just above the plasmon, is looked for only where the plasmon lies under 5 eV.", "At 633 nm, by axis, ε is −1.5 + 15i along a, −5.4 + 14i along b and −11 + 15i along c. Depending on the polarisation, it reflects 51% along a, 57% along b and 67% along c, a contrast of 16 points.", "The absorption of a small sphere of it in water has no strong, clear peak between 0.5 and 5 eV, but rises to 56 μm² per μm³ by 5 eV. The sphere's plasmon needs ε₁ near −3.5 and a small ε₂.", "From 0.34 eV to 0.60 eV the crystal is hyperbolic: ε₁ is negative for one polarisation and positive for another, and in both larger in size than ε₂. The loss matters least at 0.44 eV, where ε is 2.4 + 27i along a, −101 + 47i along b and 41 + 23i along c. Its lower end is set by the positive ε₁, and just beyond it ε is 19 + 22i along c. Its upper end is set by the positive ε₁, and just beyond it ε is 48 + 50i along c.", "The remaining notes are on the crystal's structure and ground state.", "Another structure of this formula, one from Alexandria in space group P4/mmm, lies 17 meV per atom below the crystal."]}, "run_times": {"this_property": ["r²SCAN single point with independent-particle optics (4 atoms, 576 k-points, 68 bands, k·p interpolation between the k-points): 84 s on 4 vCPUs (Intel Xeon)."]}}